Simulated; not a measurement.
{"material": "amorphous Si₇₇B₂₃ oxynitride with 23% N", "nominal_atomic_percent": {"B": 8.55, "N": 14.45, "O": 48.38, "Si": 28.62}, "how_its_cells_were_made": "The learned potential PET-MAD-S 1.6 cooled 6 melts of about 100 atoms (starting temperature 4200 to 4500 K) at 120 K/ps, with its pressure corrected to DFT's, to 45% of their starting temperature, and then to 300 K in a few ps. VASP, in r²SCAN+rVV10 without spin, then relaxed each glass's atoms and volume at 0 K. Springs kept the hot anions from pairing. So fast a quench leaves more disorder than a real glass has, and the composition may really crystallise or unmix.", "caution": "Some of these results are doubtful; see the notes after them.", "cell": "Number 3 of 6. One cell's values scatter about the glass's.", "atoms_in_the_cell": {"B": 8, "N": 14, "O": 47, "Si": 28}, "structure": {"method": "A learned potential's quench, last relaxed in r²SCAN+rVV10 by our DFT code.", "cubic_cell_side_angstrom": 10.928, "positions_angstrom": {"B": [[8.01, 6.86, 0.07], [9.15, 7.41, 8.77], [6.55, 8.03, 5.62], [8.28, 0.69, 1.56], [9.6, 8.77, 6.67], [9.67, 10.02, 8.71], [6.2, 10.47, 6.08], [3.41, 0.33, 8.62]], "N": [[3.01, 0.4, 10.03], [4.73, 5.98, 10.74], [2.76, 0.93, 4.41], [5.76, 0.91, 0.17], [4.55, 10.63, 2.41], [2.69, 0.52, 7.37], [5.6, 4.89, 1.85], [9.59, 8.59, 8.05], [5.12, 7.68, 5.49], [8.76, 5.47, 3.51], [4.78, 10.48, 5.69], [8.43, 1.3, 0.23], [2.64, 9.07, 4.48], [4.84, 2.17, 2.63]], "O": [[2.61, 8.91, 1.69], [0.0, 10.77, 8.34], [9.64, 9.85, 10.13], [6.95, 1.84, 8.8], [4.69, 9.34, 0.06], [8.87, 3.55, 2.04], [10.1, 6.45, 5.77], [4.5, 2.24, 6.19], [4.7, 4.96, 6.73], [6.91, 9.3, 5.94], [3.6, 7.18, 7.57], [1.11, 6.4, 7.62], [8.3, 7.51, 9.85], [1.78, 4.75, 3.37], [7.24, 0.83, 2.44], [1.74, 8.97, 7.61], [0.37, 0.61, 0.25], [10.59, 4.18, 6.92], [4.84, 7.74, 2.15], [6.8, 0.68, 6.46], [7.47, 7.09, 5.38], [2.41, 7.53, 9.79], [8.76, 5.83, 0.56], [8.55, 10.78, 8.24], [9.52, 6.15, 8.36], [4.3, 4.31, 4.1], [3.42, 3.18, 8.31], [0.99, 7.27, 3.0], [6.92, 7.25, 0.82], [2.98, 6.25, 5.17], [9.65, 9.09, 5.5], [4.01, 3.36, 10.86], [9.39, 2.98, 4.65], [0.81, 10.04, 3.21], [8.82, 2.26, 7.1], [2.48, 3.82, 5.86], [2.43, 6.12, 1.16], [2.41, 1.29, 1.65], [1.62, 2.63, 10.31], [6.83, 3.44, 3.85], [4.76, 10.82, 8.64], [2.36, 5.05, 9.7], [6.58, 3.49, 10.72], [10.9, 5.26, 1.64], [8.21, 4.73, 6.02], [9.3, 10.73, 1.75], [0.76, 10.74, 5.83]], "Si": [[1.84, 1.18, 0.11], [1.3, 5.85, 2.27], [7.01, 1.92, 10.4], [7.83, 1.11, 7.65], [3.67, 0.88, 5.94], [9.77, 0.15, 0.2], [5.26, 4.33, 0.24], [2.82, 3.52, 9.77], [4.16, 6.44, 6.26], [3.5, 1.09, 2.83], [1.21, 10.5, 7.37], [3.02, 6.24, 10.58], [9.32, 5.14, 1.89], [4.66, 10.82, 10.29], [10.6, 5.8, 7.19], [3.8, 3.58, 6.81], [2.13, 7.53, 8.18], [2.82, 4.75, 4.57], [5.72, 0.88, 1.89], [4.15, 9.03, 5.15], [5.54, 6.55, 1.26], [8.66, 6.05, 5.11], [4.21, 9.16, 1.59], [1.61, 10.57, 4.51], [1.72, 8.69, 3.02], [8.4, 3.74, 3.6], [9.28, 3.49, 6.21], [5.42, 3.72, 3.11]]}}, "density": {"method": "The volume that VASP's r²SCAN+rVV10 gave after the learned potential's quench.", "known_error": "It was 4% from the measured density (root mean square) in 45 oxide glasses and dense films.", "g_per_cm3": 2.32}, "thermal_conductivity": {"method": "Calculated by the harmonic theory of Allen and Feldman, in r²SCAN+rVV10 without spin, by our plane-wave PAW DFT code. That relaxed the cell's atoms again at its volume, to 0.003 eV/Å, and found its force constants by perturbation theory, at 500 eV and Γ. They were interpolated to 4×4×4 wavevectors, with the long-ranged forces of the Born charges. A mode's diffusivity sums its couplings to the others by the heat flux, and we gave that sum's delta function a Gaussian's standard deviation of 1.8 meV, which is four spacings of the lower half of the modes. The modes have Bose–Einstein statistics, and the structure is frozen at every temperature. Anharmonicity, the long free paths of sound waves, any electrons' heat and a film's interfaces are left out.", "known_error": "It usually reads low, and it failed its check on films. For about 55 bulk oxide glasses at room temperature, it gave a median 0.8 of the measured value, and 0.65 to 1.1 for eight in ten. About a quarter of those were measured as diffusivities, which we multiplied by our own heat capacities. For 19 oxide and nitride films the median was 0.8 too, but that range was 0.5 to 1.6, and it predicted the changes between one laboratory's films no better than assuming none. In–Zn and In–Ga–Zn oxides read 0.45 to 0.75, and no oxide of Hf or Zr could be checked. Other temperatures are nearly unchecked, and the cold values can be much lower still, as Si₃N₄'s was at 100 K.", "at_300_k_w_per_m_k": 0.855, "along_x_y_and_z_at_300_k_w_per_m_k": [0.781, 0.871, 0.912], "by_temperature_w_per_m_k": {"100 K": 0.379, "150 K": 0.557, "200 K": 0.687, "250 K": 0.782, "300 K": 0.855, "400 K": 0.955, "500 K": 1.02, "600 K": 1.06}}, "dielectric_response": {"method": "Perturbation theory in r²SCAN+rVV10 by our DFT code, on a shifted 2×2×2 mesh, with the ions' part from the harmonic modes at Γ. One soft mode can dominate that part in a cell.", "known_error": "These weren't themselves checked against measurements. In 356 oxide cells both constants were a median 2% above those of a method in VASP, whose static constant erred by about 25% against measured oxides. That one was 1.6 to 1.8 times too high for five of nine films with much La or Zr, and only 0.4 to 0.6 of the four highest measured constants, those of Nb₂O₅, SrTa₂O₆, LaLuO₃ and a bismuth borate.", "electronic_dielectric_constant": 2.47, "static_dielectric_constant": 4.35, "mean_born_charges_e": {"B": 2.09, "N": -1.95, "O": -1.63, "Si": 3.11}}, "notes_on_the_results": {"caution": ["In this cell, as last relaxed in r²SCAN+rVV10 by our DFT code, boron has only two neighbours within 2 Å at 1 of 8 sites. The learned potential's fast quench often leaves such atoms, which a real glass needn't have. In r²SCAN+rVV10, cells with them typically have a harmonic mode at 1,800 to 2,100 cm⁻¹, which cells without them lack."]}, "run_times": ["r²SCAN+rVV10 relaxation, perturbation theory with a field and Allen–Feldman sums in our DFT code (97 atoms): 342 s on 16 vCPUs (AMD EPYC)."]}